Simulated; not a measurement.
{"formula": "NiFeCrO4", "space_group": "P2_1", "property": "electric field gradients and quadrupole couplings", "method": {"name": "r²SCAN+U (U = 2.4 eV on Ni, 2.5 eV on Fe and 1 eV on Cr)", "program": "our DFT code", "known_error": "In our tests on 74 crystals, none a known magnet or with a U, 83 quadrupole couplings lay typically 10% from the measured ones, but small ones can be far off, and in four salts with nearly degenerate d orbitals Fe's Mössbauer splittings were mostly 1.6 to 3 times too large."}, "notes": ["The gradients are for atoms at rest. Vzz is the tensor's principal value of largest size. A coupling is the size of eQVzz/h, for the isotope's tabulated quadrupole moment Q (Stone, IAEA, INDC(NDS)-0833, 2021). A site's number counts its element's sites in the structure's order.", "The gradients are those of the magnetic state, whose order, uneven filling of the orbitals or slight distortion can give a site a gradient or an asymmetry that the structure's symmetry forbids. Where it makes a site's atoms differ, the largest is given. An NQR line leaves out the hyperfine field of that order, which would split it.", "The remaining notes are on the crystal's structure and ground state.", "In our tests on oxides, the gap in r²SCAN with a U missed measured ones by 0.5 eV on average, and was about as often too wide as too narrow.", "r²SCAN+U can choose the wrong magnetic order, or give one to a crystal that really has none.", "With a U, an order of the d orbitals can distort a crystal far more than it really does."], "caution": "Some of these results are doubtful; see the notes after them.", "values": {"sites": {"Ni1": {"Vzz_1e21_V_per_m2": 5.54, "asymmetry": 0.93, "isotope": "61Ni", "quadrupole_coupling_size_MHz": 21.7, "highest_NQR_line_MHz": 12.3}, "Ni2": {"Vzz_1e21_V_per_m2": 5.04, "asymmetry": 0.71, "isotope": "61Ni", "quadrupole_coupling_size_MHz": 19.7, "highest_NQR_line_MHz": 10.7}, "Fe1": {"Vzz_1e21_V_per_m2": 2.11, "asymmetry": 0.98}, "Fe2": {"Vzz_1e21_V_per_m2": -1.53, "asymmetry": 0.54}, "Cr1": {"Vzz_1e21_V_per_m2": -0.6, "asymmetry": 0.68, "isotope": "53Cr", "quadrupole_coupling_size_MHz": 2.17, "highest_NQR_line_MHz": 1.17}, "Cr2": {"Vzz_1e21_V_per_m2": -1.05, "asymmetry": 0.39, "isotope": "53Cr", "quadrupole_coupling_size_MHz": 3.79, "highest_NQR_line_MHz": 1.94}, "O1": {"Vzz_1e21_V_per_m2": 2.25, "asymmetry": 0.43, "Vzz_axis": "at 18° to its shortest bond (to Ni)", "isotope": "17O", "quadrupole_coupling_size_MHz": 1.39, "highest_NQR_line_MHz": 0.404}, "O2": {"Vzz_1e21_V_per_m2": 2.26, "asymmetry": 0.52, "Vzz_axis": "at 13° to its shortest bond (to Ni)", "isotope": "17O", "quadrupole_coupling_size_MHz": 1.4, "highest_NQR_line_MHz": 0.4}, "O3": {"Vzz_1e21_V_per_m2": 2.95, "asymmetry": 0.24, "Vzz_axis": "towards a neighbouring Ni", "isotope": "17O", "quadrupole_coupling_size_MHz": 1.82, "highest_NQR_line_MHz": 0.541}, "O4": {"Vzz_1e21_V_per_m2": 2.58, "asymmetry": 0.48, "Vzz_axis": "towards a neighbouring Ni", "isotope": "17O", "quadrupole_coupling_size_MHz": 1.59, "highest_NQR_line_MHz": 0.459}, "O5": {"Vzz_1e21_V_per_m2": 1.46, "asymmetry": 0.59, "Vzz_axis": "towards a neighbouring Ni", "isotope": "17O", "quadrupole_coupling_size_MHz": 0.906, "highest_NQR_line_MHz": 0.256}, "O6": {"Vzz_1e21_V_per_m2": 1.65, "asymmetry": 0.59, "Vzz_axis": "towards a neighbouring Ni", "isotope": "17O", "quadrupole_coupling_size_MHz": 1.02, "highest_NQR_line_MHz": 0.29}, "O7": {"Vzz_1e21_V_per_m2": 2.64, "asymmetry": 0.52, "Vzz_axis": "towards a neighbouring Ni", "isotope": "17O", "quadrupole_coupling_size_MHz": 1.64, "highest_NQR_line_MHz": 0.468}, "O8": {"Vzz_1e21_V_per_m2": 2.72, "asymmetry": 0.3, "Vzz_axis": "towards a neighbouring Ni", "isotope": "17O", "quadrupole_coupling_size_MHz": 1.69, "highest_NQR_line_MHz": 0.497}}}, "structure": {"cell": {"a": 5.888, "b": 8.442, "c": 5.922, "beta": 91.72}, "sites": [["Ni", "2a", 0.2425, 0, 0.2378], ["Ni", "2a", 0.2427, 0.7507, 0.7428], ["Fe", "2a", 0.0003, 0.6258, 0.25], ["Fe", "2a", 0.2589, 0.3699, 0.4874], ["Cr", "2a", 0.2578, 0.3809, 0.9875], ["Cr", "2a", 0.5, 0.1257, 0.7516], ["O", "2a", 0.0249, 0.3636, 0.7328], ["O", "2a", 0.0249, 0.3874, 0.2263], ["O", "2a", 0.2485, 0.1303, 0.5158], ["O", "2a", 0.2481, 0.6171, 0.0153], ["O", "2a", 0.2605, 0.1456, 0.9773], ["O", "2a", 0.2616, 0.6105, 0.4756], ["O", "2a", 0.4874, 0.3627, 0.7461], ["O", "2a", 0.4872, 0.3884, 0.2396]], "relaxed_in": "r²SCAN+U (U = 2.4 eV on Ni, 2.5 eV on Fe and 1 eV on Cr)", "starting_structure": "a calculated one from the Open Quantum Materials Database"}, "ground_state": {"method": "r²SCAN+U", "program": "our DFT code", "energy_above_hull_meV_per_atom": 96, "magnetic_order": "ferrimagnetic", "kind_of_order_is_decided_in_this_method": false}, "notes_on_the_results": {"notes": ["By Löwdin's projections, O3's p orbital along the axis of Vzz holds 1.69 electrons, and the two across it 1.75 each on average; O7's p orbital along the axis of Vzz holds 1.69 electrons, and the two across it 1.73 each on average; O8's p orbital along the axis of Vzz holds 1.69 electrons, and the two across it 1.73 each on average. These counts move charge from anions to cations, so they compare only between sites with like neighbours, and to about 0.03 electron. In our tests an imbalance of under 0.2 electron followed the gradient poorly.", "The gradient at Ni1 and Ni2 is less sure than the known error says. In our repeats of gradients over 0.3 × 10²¹ V/m² that passed our other checks, our DFT code's and VASP's sizes differed by over a quarter at 17 of 48 sites of Ni and 12 of 44 of Ir, against 4% of all others.", "Where the asymmetry is near 1, Vzz's sign and axis say little.", "The remaining notes are on the crystal's structure and ground state.", "The crystal's relaxation began in space group P4_122 with 28 atoms in the primitive cell, and didn't keep that symmetry.", "The crystal lies 96 meV per atom above another structure of this formula, one from our own calculations in space group Imma.", "The magnetic order is undecided, since the lowest states are too close to rank with confidence.", "The electrons with a U may settle in several states, and this is the lowest that a search found in this cell."]}, "run_times": {"this_property": ["Our DFT code, r²SCAN+U single point with electric field gradients (28 atoms, 150 k-points, spin-polarised): 4.6 min on 16 vCPUs (Intel Xeon).", "Our DFT code, r²SCAN+U single point (28 atoms, 150 k-points, spin-polarised): 6.6 min on 16 vCPUs (Intel Xeon).", "Together these used 3.0 vCPU-hours."]}}